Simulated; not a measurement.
{"formula": "RbInHfF6", "space_group": "P-31c", "property": "effective masses", "method": {"name": "r²SCAN without spin–orbit coupling or phonons, as the bare bands' conductivity masses, averaged over each edge's carriers at 300 K", "program": "The DFT code and BoltzTraP2 26.3.1", "known_error": "In our tests against HSE06 with spin–orbit coupling, r²SCAN's mean masses were 8% off for the electrons of 12 semiconductors and 13% off for the holes of nine, which were mostly too light."}, "notes": ["A carrier's mass is the harmonic mean over directions.", "The distance to the next band is the least at one k-point, among the states within 0.1 eV of the edge.", "The remaining notes are on the crystal's structure and ground state.", "The gap of a halide in r²SCAN is typically 25 to 35% too narrow, by our tests."], "structure": {"cell": {"a": 6.835, "c": 8.112}, "sites": [["Rb", "2c", "1/3", "2/3", 0.25], ["In", "2b", 0, 0, 0], ["Hf", "2d", "2/3", "1/3", 0.25], ["F", "12i", 0.098, 0.4173, 0.6112]], "relaxed_in": "r²SCAN", "starting_structure": "a calculated one from the Alexandria database"}, "values": {"electron_mass_mₑ": 0.66, "electron_masses_by_direction_mₑ": {"in the ab plane": 3.2, "along c": 0.26}, "electron_density_of_states_mass_mₑ": 1.2, "effective_density_of_conduction_states_at_300_K_per_cm3": 3.5e+19, "conduction_bottom_at": "Γ", "distance_to_the_next_conduction_band_eV": 2.08, "hole_mass_mₑ": 1.2, "hole_masses_by_direction_mₑ": {"in the ab plane": 3.0, "along c": 0.53}, "hole_density_of_states_mass_mₑ": 1.5, "effective_density_of_valence_states_at_300_K_per_cm3": 4.7e+19, "valence_top_at": "Γ", "distance_to_the_next_valence_band_eV": 0.92}, "ground_state": {"method": "r²SCAN", "program": "dft", "energy_above_hull_meV_per_atom": 71, "magnetic_order": "none"}, "run_times": {"this_property": ["r²SCAN single point with band energies (18 atoms, 48 k-points, bands at 27 k-points): 24 s on 4 vCPUs (Intel Xeon).", "r²SCAN single point with band energies, 5 runs (18 atoms, 48 k-points): from 6 s (bands at 182 k-points) to 33 s (bands at 320 k-points) on 16 vCPUs, summing to 1.9 min.", "BoltzTraP2, band interpolation and Boltzmann transport (18 atoms, 2 bands, 563 irreducible k-points): 14 s on 4 vCPUs (Intel Xeon).", "Together these used 33 vCPU-minutes."]}}